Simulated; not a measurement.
{"formula": "C20H14F4O4", "space_group": "P-1", "property": "band gap", "method": {"name": "HSE06, without phonons or spin–orbit coupling, but for the values that name the coupling", "program": "dft", "known_error": ""}, "notes": ["Coordinates of k are in the reciprocal axes of the conventional cell."], "structure": {"cell": {"a": 3.893, "b": 10.479, "c": 10.239, "alpha": 79.1, "beta": 84.4, "gamma": 93.12}, "sites": [["C", "2i", 0.0023, 0.3324, 0.0957], ["C", "2i", 0.0161, 0.8824, 0.2803], ["C", "2i", 0.0475, 0.7552, 0.261], ["C", "2i", 0.0768, 0.4395, 0.9989], ["C", "2i", 0.1028, 0.3457, 0.6402], ["C", "2i", 0.1624, 0.0944, 0.6028], ["C", "2i", 0.1627, 0.2111, 0.0831], ["C", "2i", 0.1902, 0.9903, 0.1736], ["C", "2i", 0.3043, 0.2005, 0.5074], ["C", "2i", 0.2812, 0.3282, 0.5221], ["H", "2i", 0.1885, 0.7356, 0.1714], ["H", "2i", 0.1939, -0.0035, 0.587], ["H", "2i", 0.1809, 0.6689, 0.817], ["H", "2i", 0.1736, 0.9675, 0.0747], ["H", "2i", 0.2607, 0.4336, 0.9136], ["H", "2i", 0.3974, 0.4086, 0.4458], ["H", "2i", 0.465, 1.0044, 0.1851], ["O", "2i", 0.0348, 0.1108, 0.1814], ["O", "2i", 0.3839, 0.1995, 0.9945], ["F", "2i", 0.0768, 0.4691, 0.6603], ["F", "2i", 0.476, 0.1794, 0.3931]], "relaxed_in": "r²SCAN+rVV10", "starting_structure": "a measured one from the Crystallography Open Database"}, "values": {"band_gap_eV": 3.42, "gap_type": "direct", "valence_top_at": "zone-boundary point k = (0, 0.5, 0.5)", "conduction_bottom_at": "zone-boundary point k = (0, 0.5, 0.5)", "least_direct_gap_eV": 3.42, "band_gap_with_spin_orbit_eV": 3.42}, "ground_state": {"method": "r²SCAN+rVV10", "program": "dft", "energy_above_hull_meV_per_atom": 294, "band_gap_eV": 2.56, "magnetic_order": "none"}, "notes_on_the_results": {"notes": ["Spin–orbit coupling doesn't change the gap in r²SCAN on this structure, and so is taken not to change HSE06's.", "The remaining notes are on the crystal's structure and ground state.", "Its volume ends 8% smaller than in the measured structure from which it began. The calculation leaves out thermal and zero-point expansion."]}, "run_times": {"this_property": ["HSE06 single point with band energies (42 atoms, 24 k-points, bands at 6 k-points): 36 s on 16 vCPUs (AMD EPYC).", "r²SCAN single point, 2 runs (42 atoms): 6 s (24 k-points) and 16 s (108 k-points) on 16 vCPUs (AMD EPYC).", "r²SCAN single point with band energies, 2 runs (42 atoms, 24 k-points): 6 s (bands at 17 k-points) and 14 s (bands at 94 k-points) on 16 vCPUs (AMD EPYC).", "r²SCAN+SOC single point with band energies (42 atoms, 24 k-points, with a search for the band edges over many further k-points): 23 s on 16 vCPUs (AMD EPYC).", "Together these used 27 vCPU-minutes.", "Of these, the runs added for a study of the band edges with spin–orbit coupling (methods run: r²SCAN, r²SCAN+SOC) used 17 vCPU-minutes.", "A calculation may also rest on runs that weren't added for it."]}}